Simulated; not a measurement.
{"film": "amorphous Ga₂O₃", "defect": "one added H", "method": "Plane-wave PAW DFT in VASP 6.6.1, with the potentials In_d, Ga_d_GW, Zn, O and H, at 450 eV, in a periodic amorphous cell of about 72 metal atoms, made self-consistent at the one k-point (¼, ¼, ¼). Each run begins with a rough one in PBEsol, which in a charged cell gives a BRMIX warning, as it starts from neutral atoms. Every run is a single point at a structure that r²SCAN relaxed in our DFT code, in a cell that a learned potential had quenched. A defect's structure is a minimum from a search about one site. It needn't be the lowest there, nor its charge the stable one. The cell has one defect for about 100 O, and a uniform background cancels any charge. Its O are matched to the perfect film's by the least movement, which also names any vacant site, and a distance from the defect is from the nearest of that site and its H. r²SCAN and LAK are meta-GGAs, and HSE06 is a screened hybrid. A shift is a core electron's binding energy, as XPS sees it, less its element's mean in the perfect cell. An initial-state shift has no hole, and is that of the depth of r²SCAN's 1s level, for the metals too. A shift with the hole comes from the cost in total energy of taking an electron from one atom's O 1s, In 3d, Ga 2p or Zn 2p shell and out of the cell, while the valence electrons relax, without spin, and the atoms and the other core electrons are held. That cost less the 1s level's depth is set against its mean over eight O, or two atoms of that metal, drawn at random from the perfect cell, and the difference is added to the initial-state shift. A defect's cell is aligned with the perfect one on the levels of the half of the atoms that lie furthest from the defect. The atoms described are any hydroxyl's O, the nearest metal to any H on metal and, where electrons are trapped, the nearby metal or pair of metals whose spheres gain most s electrons in r²SCAN. Beside an H, those must also match the metals that hold the electrons in our DFT code. If that leaves no O or no metal, the most changed one is added, which is that within 4 Å whose 1s level the defect moves most, up or down. In, Ga and Zn count as bonded to O within 2.65, 2.35 and 2.5 Å, and to H within 2.45, 2.2 and 2.25, and H to O within 1.3.", "film's_making": "The film is modelled by 8 cubic, periodic and stoichiometric cells of 180 atoms, with no surface and no hydrogen of their own. A learned potential cooled each from a melt, at 10 K/ps from 1,900 to 700 K, at no pressure. r²SCAN relaxed the cells to zero pressure, though a cube keeps a shear stress of about 1 GPa, and aged them: it put a vacancy (neutral, and +2) or a proton at each O, or a hydride beside each metal atom, relaxed, undid that and relaxed again, and kept any form that was over 0.04 eV lower with no O–O or metal–metal bond. A wider search can still find lower ones. A sputtered or ALD film isn't made so, and its structure may differ.", "known_errors": "An initial-state shift can have the wrong sign beside a defect: in our first 450 or so defects, r²SCAN's hole added 0.4 to 1.0 eV at a hydroxyl, and took 0.3 to 1.0 eV from a metal with trapped electrons, 0.2 ± 0.1 from a hydride's metal and 0.1 ± 0.2 from an O beside a vacancy. Beside a charged defect that was alone, with no free carriers, the shifts would be roughly 0.2 eV higher for each positive charge and lower for each negative one, which can be 100% of them, and that isn't added. The few drawn atoms leave the zero of the shifts with a hole unsure by about 0.04 eV, or 8% of a shift of 0.5 eV. In five defects' cells, a cutoff of 600 eV or four k-points moved r²SCAN's shifts by at most 0.01 eV, or 2% of their mean size. Between gases, such shifts were within about 5% of those of PySCF with all electrons, though each metal had only two or three gases. No larger cell was tried, and no second code has repeated a film.", "lab_check": "Against hydroxyls' measured O 1s shifts in eight crystalline hydroxides and oxyhydroxides, r²SCAN's were 14% (0.16 eV) off on average, mostly too small, which passes our bar of 25%. LAK's and HSE06's were 12% off. In amorphous InGaZnO₄, ZnGa₂O₄ and ZnAl₂O₄, seven separations of O 1s from a metal's line, less the same in that metal's own oxide, were 92% (0.23 eV) off in r²SCAN, which misses that bar, though the sources themselves scatter by 0.1 to 0.3 eV. The shifts of metal–metal bonds in GaSe and InSe had the right sign and were 33% too small, but are too few for a test. No shift at a vacancy or a hydride was checked.", "series": "XPS shifts: added H atoms in amorphous Ga₂O₃", "cell": {"name": "cell 6, site 144", "atoms_with_no_defect": "Ga72 O108", "side_Å": 12.91, "film's_density_g/cm³": 5.26}, "charge": "−1", "hydrogen_is": "a hydroxyl", "atoms_within_4_Å_of_the_defect_or_described_below,_by_their_numbers_in_this_cell,_xyz_in_Å": "H 180: 0.00 0.00 0.00; O 79: -0.57 0.33 -0.74; O 164: 1.45 -0.45 0.71; Ga 43: 2.22 1.15 0.39; Ga 47: -1.32 -0.93 -1.96; Ga 8: -1.79 1.69 -1.13; O 72: -0.19 -2.44 -1.41; O 143: 1.11 2.24 1.47; O 144: 1.98 1.79 -1.31; Ga 20: -2.80 -1.34 0.62; O 145: -1.27 1.07 2.71; Ga 22: 1.66 -2.50 -1.12; Ga 45: 1.90 -1.62 2.04; O 163: 2.55 -0.99 -1.79; Ga 64: 0.52 1.35 2.99; O 177: 0.00 -0.42 -3.34; O 128: -2.87 2.05 0.25; O 149: -2.10 -1.55 2.40; O 113: -2.56 0.67 -2.44; O 167: -0.81 3.04 -1.85; O 118: 1.83 -3.12 0.57; O 122: 1.41 -0.24 3.42; Ga 57: 1.82 -0.26 -3.32; Ga 17: 1.09 3.49 -1.45", "about_this_form": ["Its H is bonded as at charge +1, and metals nearby trap the two further electrons. Except in Ga-rich films with no In, such forms nearly always lie over their site's form at +1 in HSE06, even with the Fermi level at the conduction edge."], "atoms": [{"line": "O 1s of atom 79", "is": "a hydroxyl's O", "neighbours_(and_how_many_O_each_metal_has)": "Ga at 1.86 Å (4 O), Ga at 1.91 Å (5 O); H at 0.991 Å", "from_the_defect_Å": 0.99, "in_the_perfect_film": "Ga at 1.86 Å (4 O), Ga at 1.89 Å (5 O), Ga at 1.96 Å (4 O)", "moved_from_there_Å": 1.33, "initial-state_shift_in_r²SCAN_eV": 0.04, "of_which_the_change_from_the_perfect_film_eV": -0.42, "shift_with_the_hole_eV": {"r²SCAN": 0.43, "LAK": 0.5, "HSE06": 0.4}}, {"line": "Ga 2p of atom 20", "is": "a metal with a share of the trapped electrons", "neighbours": "O at 1.92, 1.97 and 2.11 Å; nearest metal Ga at 2.85 Å", "from_the_defect_Å": 3.16, "in_the_perfect_film": "O at 1.82, 1.86, 1.87 and 1.88 Å; nearest metal Ga at 3.14 Å", "moved_from_there_Å": 0.23, "s_electrons_gained_in_r²SCAN": 0.27, "initial-state_shift_in_r²SCAN_eV": -0.61, "of_which_the_change_from_the_perfect_film_eV": -1.04, "shift_with_the_hole_eV": {"r²SCAN": -1.08, "LAK": -1.07, "HSE06": -1.15}}], "other_atoms_within_4_Å": {"columns": "the atom (and its neighbours), its distance from the defect in Å, its initial-state shift in r²SCAN, and the change in that from the perfect film, in eV", "rows": ["O 164 (Ga2) 1.68 -0.66 0.09", "Ga 43 (4 O) 2.53 -0.05 0.05", "Ga 47 (5 O) 2.54 0.05 -0.32", "Ga 8 (4 O) 2.70 -0.40 -0.26", "O 72 (Ga3) 2.82 0.20 -0.22", "O 143 (Ga3) 2.90 0.52 -0.07", "O 144 (Ga3) 2.98 -0.10 -0.02", "O 145 (Ga3) 3.18 -0.29 -0.07", "Ga 22 (4 O) 3.20 -0.12 -0.04", "Ga 45 (5 O) 3.22 -0.24 0.04", "O 163 (Ga3) 3.27 0.68 0.07", "Ga 64 (4 O) 3.32 -0.35 -0.07", "O 177 (Ga3) 3.36 -0.05 -0.58", "O 128 (Ga3) 3.54 0.01 0.02", "O 149 (Ga3) 3.55 -0.41 -0.59", "O 113 (Ga3) 3.60 -0.52 0.03", "O 167 (Ga3) 3.65 -0.09 -0.09", "O 118 (Ga3) 3.66 -0.46 0.10", "O 122 (Ga3) 3.71 0.00 -0.05", "Ga 57 (4 O) 3.80 0.29 -0.16", "Ga 17 (5 O) 3.93 0.13 0.01"]}, "initial-state_shifts_in_r²SCAN_of_the_cell's_107_O_other_than_a_hydroxyl's": {"mean_change_from_the_perfect_film_of_the_13_within_4_Å_eV": -0.11, "greatest_eV": {"here": 1.06, "at_the_same_sites_in_the_perfect_film": 1.18}, "number_over_+0.8_eV": {"here": 2, "at_the_same_sites_in_the_perfect_film": 2}}, "rough_addition_to_the_shifts_beside_the_defect_if_it_were_alone,_with_no_background_or_free_carriers,_as_a_point_charge_in_the_film's_calculated_static_permittivity_eV": -0.23, "mean_seconds_for_one_hole_on_16_vCPUs,_with_the_last_two_starting_from_r²SCAN's_orbitals": {"the start in PBEsol": 251, "r²SCAN": 364, "LAK": 378, "HSE06": 2572}, "run_times": ["r²SCAN ground state, with core levels and field gradients, in VASP, 2 runs (180 to 181 atoms): 647 to 855 s each on 16 vCPUs (AMD EPYC, Intel Xeon).", "single points with a core hole in r²SCAN, then LAK, then HSE06, in VASP, 2 runs (181 atoms): 3,498 to 3,638 s each on 16 vCPUs (AMD EPYC, Intel Xeon).", "LAK ground state, with core levels and field gradients, in VASP (181 atoms): 499 s on 16 vCPUs (AMD EPYC).", "HSE06 ground state, with core levels and field gradients, in VASP (181 atoms): 2,366 s on 16 vCPUs (Intel Xeon)."]}